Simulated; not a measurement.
{"film": "amorphous AlN", "guest": "Sn", "method": "Plane-wave PAW DFT in our DFT code, at Γ, in fixed periodic cells with one added atom of the guest. Many starts were proposed by a learned potential, and r²SCAN found every structure here, with a cutoff of 330 eV, coarse grids and a held total spin. Energies are single points at those structures, with a free spin and the program's search for lower electronic states, in r²SCAN, r²SCAN+rVV10 and PBEsol at 570 eV, and in HSE06 and DD-PBE0 at 510 eV. (The cutoffs are smooth, and the program's warnings quote their upper ends, 10% higher.) Another method may prefer another site, spin or path than r²SCAN's. DD-PBE0 is PBE0 with 1/ε∞ of exact exchange, here 0.23. A full shell with a wide gap was tested for a magnetic state only in r²SCAN. There is no spin–orbit coupling, and no thermal or zero-point term. A cell's highest filled and lowest empty Kohn–Sham levels are given where they lie at the guest, shifted for its images, which can put them outside the gap.", "cells": "The film is modelled by 6 periodic cells, with no surface, which were chosen from 12 for a low energy and a wide gap. First the learned potential PET-MAD-S 1.6 quenched them from the melt at a median rate of about 100 K/ps, with springs to keep hot anions from pairing. r²SCAN, in an earlier build of our DFT code, then aged each by keeping whichever of over 100 local disturbances lowered it, and r²SCAN+rVV10 relaxed it to zero stress. This record uses 3 of them.", "check_against_measurements": "We found no measured energy of solution or charge level to check these against. Ten ions' bonds in silica, two silicate glasses and As₂Se₃ were a mean of 3.7% from those in X-ray absorption, and mostly too long, which missed our mark of 3%. The measured ions have compensating charges nearby, which these lack, and six are in a glass of another composition.", "known_errors": "Cells scatter by a median 0.14 eV, and in 10 trials another seed's first search moved the stablest energy by a mean of 0.15 eV (each about 6% of a typical one), and at worst by 0.65 eV. In cells four times as large, 9 energies at charge +1 moved by a mean of 0.02 eV (about 1%), 16 at +2 by 0.10 eV (2%), and 10 at higher charges by 0.25 eV (5%), and at worst by 0.53 eV. About a tenth of charged sites have a potential that is centred away from the guest, and can be further off. VASP's r²SCAN, at the same structures, differed from 21 energies of solution by a mean of 0.04 eV (1.5%). A search twice as hard found a site over 0.1 eV lower for 16 of 81 charges, and ended that much higher for 3. Real films have rarer and deeper sites, and other defects, than a few small cells do, and their density may differ.", "film_alone": {"atoms_in_a_cell": {"Al": 54, "N": 54}, "density_g_per_cm3": 3.11, "r²SCAN_permittivity_at_Γ_as_a_median_of_three_cells": {"static": 9.71, "optical": 4.26}, "gap_at_Γ_eV": {"r²SCAN": 2.81, "r²SCAN+rVV10": 2.77, "PBEsol": 2.27, "HSE06": 3.54, "DD-PBE0": 4.12}}, "definitions": "An energy of solution is that of moving one atom from its own crystal (white (β) Sn, relaxed in each semilocal method on a dense mesh), or from the vacuum, to the lowest site found in a cell. Any electrons go to or from the middle of that method's gap. A real contact sets another Fermi level, and each eV higher adds the charge × 1 eV, so a negative energy needn't mean that the metal dissolves. A charge is the whole cell's, and needn't be the guest's oxidation state. Its images are corrected by Kumagai and Oba's scheme. Charges from 0 to +4 were tried. A learned potential relaxed over 100 starts in a cell, in its voids and its bonds, and at each charge r²SCAN relaxed the lowest few and some others. The guest replaces no atom, so a slow reaction with the film could end lower. A charge has values only if r²SCAN leaves no loose electron, hole or spin in the film in at least half of the cells, though the film's own bonds may take up or give a pair of electrons. A level under 0 or over the gap lies in a band. Two of the film's atoms count as bonded up to 0.33 Å over their covalent radii's sum, unless both are Si, Ge, B or P and they share two or more N, O or C neighbours. A bond is listed as broken or made only if their distance also changes by over 0.5 Å, and a metal's contacts with metals, Si or Ge aren't listed.", "stablest_charge_at_mid-gap": {"r²SCAN": "+1", "r²SCAN+rVV10": "+1", "PBEsol": "+1", "HSE06": "+1", "DD-PBE0": "+1"}, "its_mean_energy_of_solution_eV": {"from_its_crystal": {"r²SCAN": 2.61, "r²SCAN+rVV10": 2.4, "PBEsol": 2.15}, "from_the_free_atom": {"r²SCAN": -0.52, "r²SCAN+rVV10": -0.99, "PBEsol": -1.42, "HSE06": -0.68, "DD-PBE0": -0.67}}, "references'_moments_μB": {"the_free_atom": 2.0}, "mean_charge_levels_over_the_valence_edge_eV": {"r²SCAN": {"+4/+2": 0.3, "+2/+1": 1.03, "+1/0": 1.42}, "r²SCAN+rVV10": {"+4/+2": 0.28, "+2/+1": 1.03, "+1/0": 1.41}, "PBEsol": {"+4/+2": 0.09, "+2/+1": 0.91, "+1/0": 1.15}, "HSE06": {"+4/+2": 0.92, "+2/+1": 1.65, "+1/0": 1.93}, "DD-PBE0": {"+4/+2": 1.2, "+2/+1": 1.94, "+1/0": 2.22}}, "methods_agree_on": {"the_stablest_charge": true, "the_sign_from_its_crystal": true, "the_sign_from_the_free_atom": true}, "by_charge": {"0": {"mean_from_its_crystal_eV": {"r²SCAN": 2.62, "r²SCAN+rVV10": 2.42, "PBEsol": 2.17}, "mean_from_the_free_atom_eV": {"r²SCAN": -0.51, "r²SCAN+rVV10": -0.96, "PBEsol": -1.4, "HSE06": -0.52, "DD-PBE0": -0.52}, "r²SCAN_lowest_sites": {"cell 1": {"from_its_crystal_eV": 2.29, "film's_bonds_changed": {"broken": {"Al–N": 4}, "made": {"Al–N": 4}}, "neighbours_Å": "N 2.11, N 2.22, Al 2.54, Al 2.70", "guest's_Bader_charge_e": -0.18, "cell's_moment_μB": 0, "highest_filled_level": {"over_the_film's_valence_edge_eV": 1.46, "share_on_the_guest": 0.34}, "atoms_within_3.6_Å_of_the_guest_xyz": "N 1.77 -0.92 0.68; N -1.66 -0.29 1.45; Al -0.02 2.44 -0.69; Al 0.48 -0.89 -2.51; Al -2.53 -1.42 0.24; Al 1.59 -0.49 2.42; N -1.79 2.43 -1.19; Al 2.14 -2.44 -0.38; N -2.89 -0.57 -1.41; Al -2.22 0.95 -2.22; N -1.43 -2.95 0.18; N 0.31 -1.83 2.82; Al 3.41 -0.18 0.28; N 1.10 -2.61 -1.95; N -0.84 0.25 -3.37; Al 0.01 -3.17 1.51; Al 2.26 2.51 1.01; Al -1.29 -1.03 3.17; N 0.62 3.47 0.66; N 1.00 2.62 -2.25"}, "cell 2": {"from_its_crystal_eV": 2.41, "film's_bonds_changed": {"broken": {"Al–N": 8}, "made": {"Al–N": 7}}, "neighbours_Å": "N 2.14, N 2.31, Al 2.54, Al 2.84", "guest's_Bader_charge_e": -0.01, "cell's_moment_μB": 0, "highest_filled_level": {"over_the_film's_valence_edge_eV": 1.42, "share_on_the_guest": 0.25}, "atoms_within_3.6_Å_of_the_guest_xyz": "N 0.96 -1.47 1.22; N 1.27 -0.61 -1.83; Al -1.50 -1.96 -0.63; N 2.67 0.64 0.48; Al 1.44 1.76 1.69; Al -0.25 -0.35 -2.82; N -0.92 1.39 -2.33; Al 2.49 0.73 -1.39; Al 0.61 -0.82 2.92; Al 2.77 -1.13 0.97; N -2.79 -1.50 0.62; Al 0.07 2.86 -1.64; N -1.23 -0.28 3.14; N -1.62 -1.65 -2.50; N -2.86 1.65 1.12; N -0.35 2.67 2.23; Al 2.02 -2.35 -1.67; Al -1.73 1.47 2.73; Al -3.55 0.15 0.11; N 1.90 2.57 -1.58"}, "cell 3": {"from_its_crystal_eV": 3.16, "film's_bonds_changed": {"broken": {"Al–N": 3}, "made": {"Al–N": 3}}, "neighbours_Å": "N 2.28, N 2.35, N 2.45, Al 2.64, Al 2.95, Al 3.16", "guest's_Bader_charge_e": -0.11, "cell's_moment_μB": 0, "highest_filled_level": {"over_the_film's_valence_edge_eV": 0.8, "share_on_the_guest": 0.3}, "atoms_within_3.6_Å_of_the_guest_xyz": "N 1.39 -1.54 -0.96; N -1.01 2.12 0.04; N 0.12 1.01 -2.23; Al -1.61 -1.54 -1.41; Al 0.13 2.41 1.47; Al 1.24 -0.44 -2.51; Al -2.09 -1.60 1.34; Al 0.29 -2.93 -0.33; Al 0.18 2.64 -1.36; N -0.48 -2.71 1.35; Al 1.63 0.30 2.69; Al -2.63 1.54 0.82; Al 2.87 -1.30 0.22; N -2.52 0.09 2.14; N 1.89 1.95 1.88; N 0.12 -0.55 3.39; N 2.44 -1.26 2.08; Al -1.56 1.00 -2.97; Al 0.77 -2.14 2.68; Al 2.89 2.03 0.32; N -3.09 -1.79 -0.24"}}}, "+1": {"mean_from_its_crystal_eV": {"r²SCAN": 2.61, "r²SCAN+rVV10": 2.4, "PBEsol": 2.15}, "mean_from_the_free_atom_eV": {"r²SCAN": -0.52, "r²SCAN+rVV10": -0.99, "PBEsol": -1.42, "HSE06": -0.68, "DD-PBE0": -0.67}, "r²SCAN_lowest_sites": {"cell 1": {"from_its_crystal_eV": 2.14, "charge_correction_in_that_eV": 0.11, "film's_bonds_changed": {"broken": {"Al–N": 4}, "made": {"Al–N": 5}}, "neighbours_Å": "N 2.08, N 2.17, Al 2.62, Al 2.96", "guest's_Bader_charge_e": 0.42, "cell's_moment_μB": 1.0, "guest's_Hirshfeld_moment_μB": 0.41, "highest_filled_level": {"over_the_film's_valence_edge_eV": 0.76, "share_on_the_guest": 0.37}, "lowest_empty_level": {"over_the_film's_valence_edge_eV": 1.89, "share_on_the_guest": 0.37}, "atoms_within_3.6_Å_of_the_guest_xyz": "N 1.77 -0.87 0.66; N -1.60 -0.24 1.45; Al 0.02 2.50 -0.78; Al -2.51 -1.39 0.26; Al 0.57 -0.92 -2.76; Al 1.66 -0.48 2.43; N -1.36 -2.89 0.18; N -2.83 -0.53 -1.40; N -1.76 2.47 -1.20; Al 2.18 -2.41 -0.38; Al -2.18 0.99 -2.23; N 0.37 -1.80 2.83; N 1.12 -2.54 -1.94; N -0.79 0.29 -3.35; Al 3.45 -0.14 0.26; Al 0.06 -3.15 1.52; N 0.66 3.43 0.64; Al -1.24 -0.99 3.18; Al -2.39 1.15 2.43"}, "cell 2": {"from_its_crystal_eV": 2.23, "charge_correction_in_that_eV": 0.1, "film's_bonds_changed": {"broken": {"Al–N": 8}, "made": {"Al–N": 7}}, "neighbours_Å": "N 2.11, N 2.25, N 2.63, Al 2.68, Al 2.89", "guest's_Bader_charge_e": 0.55, "cell's_moment_μB": 1.0, "guest's_Hirshfeld_moment_μB": 0.26, "highest_filled_level": {"over_the_film's_valence_edge_eV": 0.79, "share_on_the_guest": 0.23}, "lowest_empty_level": {"over_the_film's_valence_edge_eV": 1.85, "share_on_the_guest": 0.26}, "atoms_within_3.6_Å_of_the_guest_xyz": "N 0.83 -1.52 1.21; N 1.17 -0.64 -1.81; N 2.51 0.60 0.48; Al -1.54 -2.10 -0.63; Al -0.33 -0.36 -2.84; N -1.00 1.36 -2.34; Al 1.40 1.78 1.80; Al 2.42 0.72 -1.42; Al 2.66 -1.19 0.97; Al 0.51 -0.86 2.93; N -2.78 -1.48 0.59; Al -0.03 2.86 -1.67; N -1.67 -1.66 -2.45; N -1.31 -0.31 3.15; N -0.41 2.60 2.21; N 1.79 2.54 -1.57; Al 1.94 -2.39 -1.66; N -2.94 1.62 1.12; Al -1.82 1.43 2.74"}, "cell 3": {"from_its_crystal_eV": 3.48, "charge_correction_in_that_eV": 0.2, "film's_bonds_changed": {"broken": {"Al–N": 3}, "made": {"Al–N": 2}}, "neighbours_Å": "N 2.17, N 2.22, N 2.35, Al 2.61, Al 2.94", "guest's_Bader_charge_e": 0.36, "cell's_moment_μB": 1.0, "guest's_Hirshfeld_moment_μB": 0.34, "highest_filled_level": {"over_the_film's_valence_edge_eV": 0.34, "share_on_the_guest": 0.31}, "lowest_empty_level": {"over_the_film's_valence_edge_eV": 1.37, "share_on_the_guest": 0.32}, "atoms_within_3.6_Å_of_the_guest_xyz": "N -0.80 2.00 0.22; N 1.47 -1.46 -0.80; N 0.21 1.01 -2.11; Al -1.56 -1.59 -1.35; Al 1.35 -0.42 -2.42; Al 0.30 2.65 -1.22; Al -2.00 -1.59 1.45; Al 0.39 -2.92 -0.19; Al 0.24 2.47 1.65; N -0.38 -2.70 1.47; Al -2.51 1.54 0.95; Al 2.99 -1.29 0.35; N -2.41 0.09 2.26; N 1.96 1.90 1.97; Al 1.78 0.29 2.87; Al -1.45 1.01 -2.89; N -2.99 -1.78 -0.14; N 0.23 -0.52 3.48; N -2.34 -0.56 -2.58; N 2.54 -1.26 2.20"}}}, "+2": {"mean_from_its_crystal_eV": {"r²SCAN": 2.99, "r²SCAN+rVV10": 2.76, "PBEsol": 2.37}, "mean_from_the_free_atom_eV": {"r²SCAN": -0.14, "r²SCAN+rVV10": -0.63, "PBEsol": -1.19, "HSE06": -0.56, "DD-PBE0": -0.55}, "r²SCAN_lowest_sites": {"cell 1": {"from_its_crystal_eV": 2.75, "charge_correction_in_that_eV": 0.57, "film's_bonds_changed": {"broken": {"Al–N": 4}, "made": {"Al–N": 5}}, "neighbours_Å": "N 2.06, N 2.10, Al 2.73, Al 3.19", "guest's_Bader_charge_e": 0.98, "cell's_moment_μB": 0, "lowest_empty_level": {"over_the_film's_valence_edge_eV": 1.05, "share_on_the_guest": 0.41}, "atoms_within_3.6_Å_of_the_guest_xyz": "N 1.78 -0.87 0.56; N -1.56 -0.26 1.39; Al 0.05 2.57 -0.95; Al -2.49 -1.42 0.19; Al 1.73 -0.52 2.36; N -1.28 -2.86 0.10; N -2.75 -0.56 -1.46; Al 0.65 -0.97 -2.97; N -1.72 2.46 -1.29; Al -2.14 0.97 -2.31; Al 2.21 -2.43 -0.47; N 0.42 -1.82 2.75; N 1.13 -2.51 -2.01; N 0.70 3.32 0.55; Al -1.18 -1.01 3.13; Al 3.48 -0.17 0.16; N -0.73 0.26 -3.40; Al 0.12 -3.18 1.45; Al -2.36 1.13 2.37; N 2.28 1.30 2.43; Al 2.41 2.51 0.92"}, "cell 2": {"from_its_crystal_eV": 2.5, "charge_correction_in_that_eV": 0.53, "film's_bonds_changed": {"broken": {"Al–N": 8}, "made": {"Al–N": 7}}, "neighbours_Å": "N 2.11, N 2.19, N 2.35, Al 2.81, Al 2.94", "guest's_Bader_charge_e": 1.03, "cell's_moment_μB": 0, "lowest_empty_level": {"over_the_film's_valence_edge_eV": 1.6, "share_on_the_guest": 0.22}, "atoms_within_3.6_Å_of_the_guest_xyz": "N 0.53 -1.71 1.12; N 0.98 -0.80 -1.79; N 2.27 0.42 0.47; Al 2.29 0.57 -1.47; Al 1.23 1.67 1.90; N -1.18 1.20 -2.35; Al -0.50 -0.51 -2.85; Al -1.60 -2.40 -0.61; Al 2.45 -1.39 0.95; Al 0.29 -1.03 2.90; Al -0.21 2.70 -1.69; N 1.60 2.37 -1.57; N -2.80 -1.61 0.54; N -0.58 2.42 2.21; N -1.78 -1.80 -2.37; Al 1.77 -2.55 -1.67; N -1.50 -0.48 3.16"}, "cell 3": {"from_its_crystal_eV": 3.71, "charge_correction_in_that_eV": 0.57, "film's_bonds_changed": {"broken": {"Al–N": 4}, "made": {"Al–N": 3}}, "neighbours_Å": "N 2.07, N 2.07, N 2.16, Al 2.53", "guest's_Bader_charge_e": 0.97, "cell's_moment_μB": 0, "atoms_within_3.6_Å_of_the_guest_xyz": "N 1.65 -0.04 -1.26; N -1.49 -0.63 -1.30; N 0.34 -1.21 1.76; Al -0.99 2.16 0.88; Al 2.84 0.50 0.04; Al -1.21 -0.66 2.65; N -1.58 1.17 2.35; Al -1.56 0.69 -2.55; Al 1.78 -1.78 -1.87; Al -2.75 -1.57 -0.27; N 1.12 -3.00 -0.63; Al 0.97 -2.88 1.20; Al 1.52 1.35 -2.60; Al -1.11 -2.12 -2.35; N 0.58 3.16 1.01; N 2.73 0.47 2.06; N -2.51 -1.74 1.62; Al 1.92 -1.11 2.83"}}}, "+4": {"mean_from_its_crystal_eV": {"r²SCAN": 5.21, "r²SCAN+rVV10": 4.96, "PBEsol": 4.45}, "mean_from_the_free_atom_eV": {"r²SCAN": 2.08, "r²SCAN+rVV10": 1.57, "PBEsol": 0.89, "HSE06": 1.14, "DD-PBE0": 1.17}, "r²SCAN_lowest_sites": {"cell 1": {"from_its_crystal_eV": 4.75, "charge_correction_in_that_eV": 2.12, "film's_bonds_changed": {"broken": {"Al–N": 7}, "made": {"Al–N": 6}}, "neighbours_Å": "N 2.05, N 2.10, N 2.12, N 2.25", "guest's_Bader_charge_e": 1.98, "cell's_moment_μB": 0, "lowest_empty_level": {"over_the_film's_valence_edge_eV": 0.89, "share_on_the_guest": 0.21}, "atoms_within_3.6_Å_of_the_guest_xyz": "N 0.26 2.00 -0.38; N 0.67 -1.76 -0.92; N 1.21 0.09 1.73; N -2.20 0.34 -0.28; Al 0.88 -0.86 -2.61; Al -0.18 0.23 2.88; Al -0.47 1.89 -2.15; N -0.72 0.13 -2.87; N 2.21 0.37 -2.07; N -1.38 1.44 2.31; Al -0.82 2.80 1.05; Al -2.75 0.14 1.49; Al -2.37 -0.47 -2.03; Al -0.69 -3.05 -0.79; Al 1.98 2.36 -1.31; Al 2.53 1.58 1.53; Al 2.33 -2.54 -0.22; Al 3.45 0.07 -0.70"}, "cell 2": {"from_its_crystal_eV": 4.68, "charge_correction_in_that_eV": 2.36, "film's_bonds_changed": {"broken": {"Al–N": 7}, "made": {"Al–N": 6}}, "neighbours_Å": "N 2.07, N 2.10, N 2.11, N 2.22, N 2.33", "guest's_Bader_charge_e": 2.16, "cell's_moment_μB": 0, "atoms_within_3.6_Å_of_the_guest_xyz": "N -1.55 -0.79 1.12; N 1.84 -0.97 -0.31; N -0.77 1.68 -1.01; N 0.88 1.08 1.73; N -1.25 -1.44 -1.33; Al -2.79 -0.93 -0.29; N 2.20 2.10 -0.57; Al -2.01 0.42 2.40; Al 0.53 3.02 -0.81; Al -0.97 -2.40 1.86; Al 1.95 -2.30 1.02; Al -2.34 2.21 -0.04; N 0.87 -1.94 2.44; Al 0.78 -0.12 3.19; Al -0.20 2.60 2.03; Al 1.95 -1.90 -1.99; N -1.95 2.13 1.77; Al 2.45 1.98 1.30; Al -1.15 -1.12 -3.07; Al 2.78 0.71 -1.95; Al -1.27 1.67 -2.79; Al -0.89 -3.26 -1.22"}, "cell 3": {"from_its_crystal_eV": 6.2, "charge_correction_in_that_eV": 2.14, "film's_bonds_changed": {"broken": {"Al–N": 6}, "made": {"Al–N": 5}}, "neighbours_Å": "N 2.07, N 2.09, N 2.12, N 2.16, N 2.66, Al 2.93", "guest's_Bader_charge_e": 2.02, "cell's_moment_μB": 0, "lowest_empty_level": {"over_the_film's_valence_edge_eV": 0.67, "share_on_the_guest": 0.21}, "atoms_within_3.6_Å_of_the_guest_xyz": "N 1.75 -0.32 -1.06; N 0.30 -1.41 1.51; N -0.90 -1.40 -1.32; N -0.18 1.46 1.58; N -1.44 2.02 -0.94; Al 0.60 -0.99 -2.44; Al 0.47 0.06 2.66; Al -0.30 2.83 0.34; Al -1.39 -2.01 1.49; Al -2.81 0.84 -0.14; N -2.64 -0.55 1.20; Al 1.22 -2.96 1.10; Al 3.00 1.11 -1.21; N 0.12 0.55 -3.38; Al -2.51 -1.23 -2.20; Al -1.02 -3.29 -0.96; N 2.27 0.18 2.77; Al 3.22 -1.53 -0.47"}}}}, "charges_with_no_value": {"+3": "In r²SCAN much of the spin lies in the film, away from the guest, in most or all of the cells."}, "doubts": ["Some of these results are doubtful; see the notes after them."], "notes_on_the_results": {"doubts": ["At charge 0 in cell 2, the film ends 0.13 eV lower in r²SCAN once the guest is taken out again, and that gain isn't counted.", "At charge +1 in cell 2, the film ends 0.13 eV lower in r²SCAN once the guest is taken out again, and that gain isn't counted.", "At charge +2 in cell 2, the film ends 0.13 eV lower in r²SCAN once the guest is taken out again, and that gain isn't counted."]}, "run_times": ["the guest's starting places, by geometry alone, 3 runs: 9 s each on 4 vCPUs (Intel Xeon).", "relaxations with a learned potential, and not DFT, 30 runs (109 atoms): 5 to 22 s each on one shared H100.", "relaxations at each charge, in r²SCAN at the searches' cutoff, in our DFT code, 3 runs (109 atoms): 889 to 1,213 s each on 8 vCPUs (AMD EPYC).", "single points in r²SCAN, then r²SCAN+rVV10, then PBEsol, with the search for lower states, in our DFT code, 15 runs (108 to 109 atoms): 38 to 477 s each on 8 vCPUs (AMD EPYC, Intel Xeon).", "single points in HSE06, then DD-PBE0, with the search for lower states, in our DFT code, 3 runs (108 atoms): 12 to 17 s each on one H200.", "single points in HSE06, then DD-PBE0, with the search for lower states, in our DFT code, 12 runs (109 atoms): 13 to 38 s each on one H100.", "relaxations of the film with the guest taken out, in r²SCAN at the searches' cutoff, in our DFT code, 3 runs (108 atoms): 460 to 731 s each on 4 vCPUs (Intel Xeon).", "single points in r²SCAN, with the search for lower states, in our DFT code, 3 runs (108 atoms): 147 to 385 s each on 8 vCPUs (Intel Xeon).", "the free atom in r²SCAN, in our DFT code (1 atoms): 185 s on 8 vCPUs (AMD EPYC).", "the free atom in r²SCAN+rVV10, in our DFT code (1 atoms): 380 s on 8 vCPUs (AMD EPYC).", "the free atom in PBEsol, in our DFT code (1 atoms): 100 s on 8 vCPUs (AMD EPYC).", "the free atom in HSE06, in our DFT code (1 atoms): 107 s on 8 vCPUs (AMD EPYC).", "the free atom in DD-PBE0, in our DFT code (1 atoms): 369 s on 8 vCPUs (Intel Xeon).", "the guest's own crystal, relaxed in r²SCAN, in our DFT code (4 atoms): 27 s on 8 vCPUs (AMD EPYC).", "the guest's own crystal, relaxed in r²SCAN+rVV10, in our DFT code (4 atoms): 42 s on 8 vCPUs (AMD EPYC).", "the guest's own crystal, relaxed in PBEsol, in our DFT code (4 atoms): 17 s on 8 vCPUs (AMD EPYC)."]}